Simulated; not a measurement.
{"formula": "HfZrP2", "space_group": "P-3m1", "property": "plasma frequency and Fermi velocity", "method": {"name": "r²SCAN", "program": "The DFT code and BoltzTraP2 26.3.1", "known_error": "In our tests on 28 metals, its plasma frequencies missed the measured ones by 13% in the median and were mostly too high, most of all in the magnets Fe and FeSn, at 1.7 and 2.6 times the measured."}, "notes": ["BoltzTraP2 interpolated the bands from 1230 irreducible k-points. The sums over the Fermi surface are at 300 K, without spin–orbit coupling. The plasma frequency is Drude's, unscreened. All electrons are taken to have one mean free path λ, which isn't calculated. Correlations that make electrons heavier are left out."], "structure": {"cell": {"a": 3.687, "c": 12.459}, "sites": [["Hf", "2d", "1/3", "2/3", 0.1155], ["Zr", "2d", "1/3", "2/3", 0.3832], ["P", "1a", 0, 0, 0], ["P", "1b", 0, 0, 0.5], ["P", "2d", "1/3", "2/3", 0.7538]], "relaxed_in": "r²SCAN", "starting_structure": "a calculated one from the Open Quantum Materials Database"}, "values": {"plasma_frequency_eV": 3.2, "rms_fermi_velocity_1e5_m_per_s": 4.91, "resistivity_times_mean_free_path_1e-16_ohm_m2": 26.1, "lowest_plasma_frequency_eV": 2.38, "highest_plasma_frequency_eV": 3.54, "resistivity_times_mean_free_path_along_best_axis_1e-16_ohm_m2": 22.1, "resistivity_times_mean_free_path_along_worst_axis_1e-16_ohm_m2": 40.9}, "ground_state": {"method": "r²SCAN", "program": "dft", "energy_above_hull_meV_per_atom": 0, "magnetic_order": "none"}, "notes_on_the_results": {"notes": ["The plasma frequency is 3.54 eV in the ab plane and 2.38 along c, with a root mean square of 3.20. On their own k-mesh, these sums have 0.30 states per eV and atom at the Fermi level.", "The resistivity times λ is 22.1 × 10⁻¹⁶ Ω m² in the ab plane and 40.9 along c, with a harmonic mean of 26.1."]}, "run_times": {"this_property": ["r²SCAN single point with band energies (8 atoms, 432 k-points, bands at 77 k-points): 19 s on 4 vCPUs (Intel Xeon).", "r²SCAN single point with band energies, 6 runs (8 atoms, 432 k-points): from 8 s (bands at 182 k-points) to 22 s (bands at 320 k-points) on 16 vCPUs (Intel Xeon), summing to 91 s.", "BoltzTraP2, band interpolation and Boltzmann transport, 4 runs (8 atoms, 7 bands): from 7 s (77 irreducible k-points) to 14 s (1,230 irreducible k-points) on 4 vCPUs, summing to 35 s.", "Together these used 28 vCPU-minutes."]}}